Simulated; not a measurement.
{"formula": "Ca2PtAlO6", "space_group": "P2_1/c", "property": "relaxed structure and formation energy", "method": {"name": "r²SCAN", "program": "our DFT code", "known_error": "On oxides and halides in our tests, it missed measured formation enthalpies by 0.07 eV per atom and volumes by 1% on average. Its competing phases and elements may have used one too. Put on one zero, their energies agreed within 0.13 meV per atom in nine of ten, but about one magnetic run in fifty ended in another state."}, "notes": ["A learned potential took the relaxation's first steps, and DFT finished it. No distortion of lower symmetry was looked for, except any that an order of spins or orbitals brings, so the crystal may be unstable against one.", "The values with spin–orbit coupling rest on a further run, with no atom moved. All the others leave it out. In our tests on six compounds, our DFT code and VASP differed by 0.01 eV per atom on average in the coupling's effect on the formation energy.", "The hull is built from a list of measured and predicted phases of these elements, in the same method. Most of those were relaxed by a learned potential and then loosely by DFT, which in a few left the potential's cell as it was.", "In our tests the cohesive energies of 22 transition metals missed by 0.4 eV per atom on average, and a compound carries its elements' errors in proportion.", "The states at the Fermi level are averaged over about 0.1 eV.", "A label such as O1 counts that element's sites, in the structure's order.", "The formation energy is relative to fcc Ca, fcc Pt, fcc Al and O₂ molecules.", "Our list of phases has no other structure of this formula, so none was compared."], "structure": {"cell": {"a": 5.312, "b": 5.4, "c": 9.214, "beta": 125.18}, "sites": [["Ca", "4e", 0.2396, 0.0474, 0.75], ["Pt", "2a", 0, 0, 0], ["Al", "2d", 0.5, 0, 0.5], ["O", "4e", 0.1688, 0.201, 0.4588], ["O", "4e", 0.2574, 0.7126, 0.4569], ["O", "4e", 0.3373, 0.0188, 0.2561]], "relaxed_in": "r²SCAN", "before_relaxation": {"source": "a calculated one from the Alexandria database", "space_group": "P2_1/c", "cell": {"a": 5.37, "b": 5.471, "c": 9.317, "beta": 125.15}, "sites": [["Ca", "4e", 0.2392, 0.0495, 0.7502], ["Pt", "2a", 0, 0, 0], ["Al", "2d", 0.5, 0, 0.5], ["O", "4e", 0.1658, 0.199, 0.4568], ["O", "4e", 0.2579, 0.712, 0.4548], ["O", "4e", 0.342, 0.0214, 0.2569]]}}, "values": {"formation_energy_eV_per_atom": -2.362, "energy_above_hull_meV_per_atom": 42, "cohesive_energy_eV_per_atom": 5.41, "band_gap_eV": 0.0, "states_at_fermi_level_per_eV_per_atom": 0.43, "unenhanced_sommerfeld_coefficient_mJ_per_K2_per_mol_of_atoms": 1.02, "density_g_per_cm3": 6.12, "volume_Å3_per_atom": 10.8, "magnetic_order": "none", "formation_energy_with_spin_orbit_eV_per_atom": -2.381, "band_gap_with_spin_orbit_eV": 0.0, "states_at_fermi_level_with_spin_orbit_per_eV_per_atom": 0.41, "dimensions_of_bonding": 3, "is_polar": false, "nearest_neighbours_Å": {"Al–O": 1.89, "Pt–O": 1.98, "Ca–O": 2.31}, "neighbours": {"Ca": "8 O at 2.31 to 2.63 Å [2 more O at 3.05 to 3.10 Å]", "Pt": "6 O (2 at 1.98 and 4 at 1.99 Å) [PtO₆ octahedron]", "Al": "6 O (2 at 1.89 and 4 at 1.91 Å) [AlO₆ octahedron]", "O1": "1 Al at 1.91 Å, 1 Pt at 1.99 Å (Al–O–Pt 153°) and 3 Ca (1 at 2.32, 1 at 2.55 and 1 at 2.62 Å)", "O2": "1 Al at 1.91 Å, 1 Pt at 1.99 Å (Al–O–Pt 152°) and 3 Ca (1 at 2.33, 1 at 2.55 and 1 at 2.63 Å)", "O3": "1 Al at 1.89 Å, 1 Pt at 1.98 Å (Al–O–Pt 153°) and 2 Ca at 2.31 and 2.39 Å"}, "shortest_distances_of_other_pairs_Å": {"Ca–Pt": 3.09, "Ca–Al": 3.09, "Ca–Ca": 3.71, "Pt–Al": 3.77}, "lowest_mixture_of_other_formulas": [{"formula": "Ca5Pt3O12", "space_group": "P-62m", "share_of_atoms": 0.667, "formation_energy_eV_per_atom": -2.027, "structure_is_from": "our own calculations"}, {"formula": "CaAl2O4", "space_group": "P2_1/m", "share_of_atoms": 0.233, "formation_energy_eV_per_atom": -3.327, "structure_is_from": "the Materials Project"}, {"formula": "Al2O3", "space_group": "R-3c", "share_of_atoms": 0.083, "formation_energy_eV_per_atom": -3.308, "structure_is_from": "the Materials Project"}, {"formula": "O2", "space_group": "C2/m", "share_of_atoms": 0.017, "formation_energy_eV_per_atom": -0.028, "structure_is_from": "the Materials Project"}], "energy_above_that_mixture_meV_per_atom": 42}, "notes_on_the_results": {"notes": ["Through its 8 O, Ca shares faces with 1 Pt and 1 Al, edges with 4 Ca, 2 Pt and 2 Al, and corners with 6 Ca, 1 Pt and 1 Al. Through its 6 O, Pt shares faces with 2 Ca, edges with 4 Ca, and corners with 2 Ca and 6 Al. Through its 6 O, Al shares faces with 2 Ca, edges with 4 Ca, and corners with 2 Ca and 6 Pt.", "No lower state came from starting with parallel or opposed spins."]}, "run_times": {"relaxation_and_ground_state": ["The learned potential PET-MAD, first guess at the structure, which DFT may not use (20 atoms): 11 s on 4 vCPUs (Intel Xeon).", "Our DFT code, r²SCAN single point, 3 runs (20 atoms): from 18 s (126 k-points, light settings) to 24 s (48 k-points, spin-polarised) on 4 vCPUs (AMD EPYC), summing to 61 s.", "Our DFT code, r²SCAN single point, 10 runs: from 8 s (20 atoms, 120 k-points, spin-polarised, light settings) to 39 s (40 atoms, 80 k-points, spin-polarised, light settings) on 16 vCPUs (AMD EPYC), summing to 3.0 min.", "Our DFT code, r²SCAN relaxation (20 atoms, 200 k-points, 5 steps): 19 s on 16 vCPUs (AMD EPYC).", "Our DFT code, r²SCAN single point with band energies (20 atoms, 216 k-points, bands at 311 k-points): 26 s on 16 vCPUs (AMD EPYC).", "Our DFT code, r²SCAN single point with density of states (20 atoms, 96 k-points, 768-point k-mesh for the density of states): 19 s on 16 vCPUs (AMD EPYC).", "Our DFT code, r²SCAN+SOC single point with density of states (20 atoms, 96 k-points, 768-point k-mesh for the density of states): 66 s on 16 vCPUs (AMD EPYC).", "Together these used 87 vCPU-minutes."]}}